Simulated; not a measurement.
{"formula": "Ba2CaGa2As4", "space_group": "C2/m", "property": "Seebeck coefficient against doping and temperature", "of": {"carriers": "holes"}, "method": {"name": "Boltzmann equation at a constant relaxation time, on r²SCAN's bands with spin–orbit coupling and without rVV10", "program": "The DFT code and BoltzTraP2 26.3.1", "known_error": "In our tests on 18 doped crystals with gaps under 1 eV in r²SCAN, it missed 76 measured coefficients by 24 μV/K in the median, and nine in ten by under 100."}, "notes": ["BoltzTraP2 interpolated the bands from 517 k-points that symmetry leaves distinct, and misses further points near the edges by about 1 meV.", "The undoped values hang on the gap, and the coefficient above all on the assumption that electrons and holes have the same relaxation time.", "Each mass is that of one parabolic band with as many holes and the same conductivity or Seebeck coefficient. Those are of the holes alone, and count the undoped crystal's own among them.", "The values without an axis are for grains of all orientations side by side. In so low a symmetry the axes are the conductivity's principal ones, which are found anew at each doping and temperature.", "While one sign of carrier conducts, the coefficient depends on how the relaxation time changes with energy, and not on its length. The second set of values has scattering in proportion to the density of states, which in doped crystals missed measurements by more, nearly always falling short, and sometimes had the wrong sign.", "The highest power factor is sought among the dopings of 10¹⁷ to 10²¹ per cm³ that give the coefficient the carriers' own sign, and leave the Fermi level within 0.5 eV of the gap.", "Doping only moves the Fermi level in the static crystal's bands, which is crude at 10²¹ per cm³. Phonon drag and polarons are left out, and whether the crystal can be so doped or so heated isn't calculated."], "caution": "Some of these results are doubtful; see the notes after them.", "structure": {"cell": {"a": 15.885, "b": 4.15, "c": 7.72, "beta": 109.42}, "sites": [["Ba", "4i", 0.1259, 0, 0.5521], ["Ca", "2a", 0, 0, 0], ["Ga", "4i", 0.3338, 0, 0.023], ["As", "4i", 0.2106, 0, 0.1816], ["As", "4i", 0.4784, 0, 0.255]], "relaxed_in": "r²SCAN+rVV10", "starting_structure": "a calculated one from the Alexandria database"}, "values": {"net_doping_per_cm3": [1e+18, 1e+19, 1e+20, 1e+21], "seebeck_coefficient_microvolt_per_K": {"300 K": [290, 375, 195, 53], "600 K": [-97, 33, 256, 94], "900 K": [-84, -60, 144, 123]}, "seebeck_coefficient_with_scattering_by_density_of_states_microvolt_per_K": {"300 K": [-183, 290, 135, 39], "600 K": [-202, -180, 138, 70], "900 K": [-165, -162, -69, 88]}, "seebeck_coefficient_by_axis_microvolt_per_K": {"best conducting": {"300 K": [511, 370, 183, 46], "600 K": [-261, -194, 259, 86], "900 K": [-207, -197, 276, 117]}, "second": {"300 K": [-139, 406, 254, 71], "600 K": [298, 344, 257, 114], "900 K": [280, 287, -9, 137]}, "third": {"300 K": [274, 365, 180, 30], "600 K": [-65, 34, 231, 71], "900 K": [-44, -26, 138, 112]}}, "conductivity_over_relaxation_time_1e18_per_ohm_m_s": {"300 K": [0.057, 0.38, 3.8, 34], "600 K": [1.2, 1.1, 3.6, 30], "900 K": [4.3, 4.1, 4.7, 27]}, "conductivity_over_relaxation_time_by_axis_1e18_per_ohm_m_s": {"best conducting": {"300 K": [0.1, 0.88, 8.5, 61], "600 K": [2.3, 1.8, 7.2, 55], "900 K": [9.0, 8.4, 7.0, 49]}, "second": {"300 K": [0.053, 0.18, 1.9, 33], "600 K": [0.95, 1.3, 2.9, 30], "900 K": [3.0, 3.2, 6.1, 28]}, "third": {"300 K": [0.015, 0.1, 0.97, 6.0], "600 K": [0.27, 0.25, 0.79, 5.2], "900 K": [0.82, 0.8, 0.92, 4.6]}}, "undoped_seebeck_coefficient_microvolt_per_K": {"300 K": -186, "600 K": -109, "900 K": -86}, "undoped_seebeck_coefficient_with_scattering_by_density_of_states_microvolt_per_K": {"300 K": -366, "600 K": -202, "900 K": -165}, "undoped_seebeck_coefficient_by_axis_microvolt_per_K": {"best conducting": {"300 K": -420, "600 K": -265, "900 K": -208}, "second": {"300 K": 304, "600 K": 289, "900 K": 279}, "third": {"300 K": -76, "600 K": -72, "900 K": -45}}, "undoped_conductivity_over_relaxation_time_1e18_per_ohm_m_s": {"300 K": 0.054, "600 K": 1.2, "900 K": 4.3}, "undoped_conductivity_over_relaxation_time_by_axis_1e18_per_ohm_m_s": {"best conducting": {"300 K": 0.1, "600 K": 2.4, "900 K": 9.1}, "second": {"300 K": 0.046, "600 K": 0.93, "900 K": 2.9}, "third": {"300 K": 0.014, "600 K": 0.27, "900 K": 0.83}}, "undoped_carriers_of_each_sign_per_cm3": {"300 K": 3.7e+17, "600 K": 9.9e+18, "900 K": 4e+19}, "fermi_level_below_the_valence_band_top_eV": {"300 K": [-0.1, -0.05, 0.03, 0.17], "600 K": [-0.15, -0.13, -0.03, 0.15], "900 K": [-0.17, -0.16, -0.09, 0.13]}, "conductivity_mass_in_electron_masses": {"300 K": [0.74, 0.74, 0.74, 0.84], "600 K": [0.8, 0.8, 0.81, 0.93], "900 K": [0.89, 0.89, 0.9, 1.0]}, "seebeck_mass_in_electron_masses": {"300 K": [1.9, 1.9, 2.0, 1.8], "600 K": [1.9, 1.9, 1.9, 1.7], "900 K": [1.8, 1.8, 1.8, 1.6]}, "highest_power_factor_over_relaxation_time_1e10_W_per_m_K2_s": {"300 K": 18, "600 K": 36, "900 K": 45}, "doping_at_that_power_factor_per_cm3": {"300 K": 3e+20, "600 K": 4e+20, "900 K": 7e+20}, "seebeck_coefficient_at_that_power_factor_microvolt_per_K": {"300 K": 120, "600 K": 160, "900 K": 153}, "gap_of_these_bands_eV": 0.21}, "ground_state": {"method": "r²SCAN+rVV10", "program": "dft", "energy_above_hull_meV_per_atom": 6, "magnetic_order": "none"}, "notes_on_the_results": {"notes": ["The undoped crystal's own electrons and holes change the coefficient by 10 μV/K or more up to 10¹⁸ per cm³ at 300 K, up to 10²⁰ at 600 K and up to 10²⁰ at 900 K, and the second set's often at heavier doping and lower temperature too. Those values, of which some even have their sign reversed, hang on the gap, and on giving electrons and holes the same relaxation time. r²SCAN usually makes a gap too narrow. HSE06 gives these bands a gap of 0.52 eV.", "The bands have a gap of 0.21 eV, against a gap of 0.22 eV without spin–orbit coupling.", "Within 0.3 eV of their top, the valence bands have maxima at a point near k = (1, 0.1, 0) (2 valleys), at the zone-boundary point k = (1, 0, −0.5) (one valley, 0.07 eV lower), at Γ (one valley, 0.13 eV lower) and at Γ (one valley, 0.28 eV lower). Here k is in the reciprocal axes of the conventional cell. Valleys with a barrier of under 15 meV between them count as one.", "The remaining notes are on the crystal's structure and ground state.", "In r²SCAN+rVV10, a gap as narrow as this crystal's is often half the real one, or less."]}, "run_times": {"this_property": ["r²SCAN single point, 2 runs (9 atoms): 9 s (48 k-points) and 14 s (160 k-points) on 4 vCPUs (AMD EPYC).", "r²SCAN single point with band energies (9 atoms, 96 k-points, bands at 178 k-points): 12 s on 16 vCPUs (AMD EPYC).", "r²SCAN single point with band energies, 2 runs (9 atoms, 96 k-points): 16 s (bands at 15 k-points) and 18 s (bands at 41 k-points) on 4 vCPUs (AMD EPYC).", "r²SCAN+SOC single point with band energies, 4 runs (9 atoms, 80 k-points): from 19 s (bands at 50 k-points) to 81 s (bands at 188 k-points) on 16 vCPUs, summing to 3.5 min.", "BoltzTraP2, band interpolation and Boltzmann transport (9 atoms, 7 bands, 517 irreducible k-points): 15 s on 4 vCPUs (AMD EPYC).", "BoltzTraP2, band interpolation and search for valleys (9 atoms, 7 bands, 517 irreducible k-points): 12 s on 4 vCPUs (AMD EPYC).", "Together these used 65 vCPU-minutes."]}}